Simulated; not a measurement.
{"formula": "La6FeGe2", "space_group": "P-62m", "property": "magnetic moments under pressure", "method": {"name": "r²SCAN, from cells of slightly less and more volume with the shape and atoms relaxed, at 0 K", "program": "dft", "known_error": "In our tests of r²SCAN on three strongly magnetic metals, the net moment's fall with pressure was within 12% of the measured one in two of them, but three times too small in YFe₂, and in 29 crystals whose d ln m/d ln V was 1 or more, another meta-GGA found no magnetic order in half, and typically differed by a factor of two in the rest."}, "notes": ["The remaining notes are on the crystal's structure and ground state.", "r²SCAN puts the magnetic metals Cr, Fe and Co too low in energy beside many of their compounds, so one that has been made can seem unstable, most of all where that element is among its competing phases.", "r²SCAN can give a metal moments that are too large, or that the real one lacks, and can choose the wrong order."], "caution": "The crystal's structure or ground state is in some doubt; see the notes after the results.", "values": {"log_moment_slope_with_log_volume": 1.23, "hydrostatic_bulk_modulus_GPa": 47.8}, "structure": {"cell": {"a": 8.059, "c": 4.614}, "sites": [["La", "3f", 0.4322, 0, 0], ["La", "3g", 0.7702, 0, 0.5], ["Fe", "1a", 0, 0, 0], ["Ge", "2d", "1/3", "2/3", 0.5]], "relaxed_in": "r²SCAN", "starting_structure": "a calculated one from the Alexandria database"}, "ground_state": {"method": "r²SCAN", "program": "dft", "energy_above_hull_meV_per_atom": 51, "magnetic_order": "antiferromagnetic"}, "notes_on_the_results": {"notes": ["With 2% less and more volume (steps of 0.02 in ln V), and the shape and atoms relaxed, in the same magnetic order, the pressure changes by +0.99 and −0.92 GPa, which is a bulk modulus of 47.8 GPa. Each 1% of volume changes a by 0.32% and c by 0.36%.", "The integral of the spin density's size, which is 0.56 μB per atom, changes by −2.44% when squeezed and by +2.47% when stretched, so d ln m/d ln V is 1.23.", "The remaining notes are on the crystal's structure and ground state.", "In its magnetic order, a distortion shifts atoms by up to 0.02 Å, which is averaged out in the structure that is given."]}, "run_times": {"this_property": ["r²SCAN relaxation in a fixed cell, 6 runs (18 atoms, 180 k-points, spin-polarised): from 1.8 min (3 steps) to 7.6 min (4 steps) on 16 vCPUs, summing to 26 min."]}}